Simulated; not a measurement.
{"formula": "LiNiInF6", "space_group": "P4_2nm", "property": "magnetic ordering temperature, exchange couplings and magnons", "method": {"name": "r²SCAN+U (U = 2.4 eV on Ni) fit to collinear orders' energies, with a classical Monte Carlo", "program": "The DFT code and UppASD 6.0.2", "known_error": "On oxides and fluorides with a U it was mostly too low, and came within a quarter of the measured ordering temperature for 7 of 9 in our first test but only 1 of 11 in a second, where it gave 0.1 to 2 times the measured one, and it was far too high for a ferromagnetic iodide."}, "notes": ["These values belong to the calculated collinear order, which may well not be the real one, and another order would have others.", "The couplings are from the energies of collinear orders, with the relaxed crystal held. 14 runs were made, in cells of up to 36 atoms. The k-meshes have 24 to 75 points.", "The model leaves out anisotropy, which can hold a collinear order against a small gain.", "The Curie–Weiss temperature is much rougher than an ordering temperature, and can have the wrong sign where couplings compete.", "A coupling's neighbours are the number of such pairs that an atom of its first site has, on average.", "With the same couplings, quantum spins S would have mean-field and Curie–Weiss temperatures (S + 1)/S times as large as these classical ones.", "With a U the couplings and magnons may still be too strong. Classical spins order too low, which can hide that in the temperature.", "The remaining notes are on the crystal's structure and ground state.", "In our tests on five chlorides and bromides, the gap in r²SCAN with a U was up to 1.5 eV too narrow. We have tested no fluoride, whose gap may be several eV too narrow.", "r²SCAN+U can choose the wrong magnetic order, or give one to a crystal that really has none."], "caution": "Some of these results are doubtful; see the notes after them.", "structure": {"cell": {"a": 4.749, "c": 9.387}, "sites": [["Li", "2a", 0, 0, 0], ["Ni", "2a", 0, 0, 0.3312], ["In", "2a", 0, 0, 0.6658], ["F", "4c", 0.1908, 0.1908, 0.1667], ["F", "4c", 0.1976, 0.1976, 0.4938], ["F", "4c", 0.2018, 0.2018, 0.8339]], "relaxed_in": "r²SCAN+U (U = 2.4 eV on Ni)", "starting_structure": "a calculated one from the Alexandria database"}, "values": {"neel_temperature_K": null, "mean_field_temperature_K": null, "curie_weiss_temperature_K": -1.8, "model_keeps_the_order": false, "magnon_bandwidth_meV": null, "mean_spins_with_what_they_induce_μB": {"Ni": 2.0}, "chief_couplings": [{"pair": "Ni–Ni", "distance_Å": 4.75, "neighbours": 4, "spins": "half opposed", "J_meV": -0.01}, {"pair": "Ni–Ni", "distance_Å": 5.77, "neighbours": 4, "spins": "half opposed", "J_meV": 0.03}, {"pair": "Ni–Ni", "distance_Å": 5.77, "neighbours": 4, "spins": "half opposed", "J_meV": 0.02}, {"pair": "Ni–Ni", "distance_Å": 6.72, "neighbours": 2, "spins": "opposed", "J_meV": -0.29}, {"pair": "Ni–Ni", "distance_Å": 9.39, "neighbours": 2, "spins": "parallel", "J_meV": 0.0}]}, "ground_state": {"method": "r²SCAN+U", "program": "dft", "energy_above_hull_meV_per_atom": 8, "magnetic_order": "antiferromagnetic"}, "notes_on_the_results": {"notes": ["They are fitted to E = −Σ J e·e over pairs of unit vectors, so a positive J favours parallel spins. There are 5 couplings, out to 9.4 Å, which take in those of longer bonds. The fit has no separate term for 3 bonds within that reach, the shortest at 6.72 Å, so their couplings are either missing or taken in by others. The fit misses the energies by 0.00 meV per spin, where those energies span 0.70 meV per spin.", "All of one atom's couplings add up to: Ni +0.59 meV. In such a sum each counts as positive where it favours this order. In the model, parallel spins lie 0.53 meV per spin above this order, with the structure held.", "Cooled in UppASD, the model ends in a spiral or canted state, under 0.01 meV per spin below this order. That gain is 1.0% of the cooled state's energy. In that state the Ni–Ni pairs at 5.77 Å that are opposed in this order have a mean cosine of +0.07, and the Ni–Ni pairs at 5.77 Å that are parallel in this order have a mean cosine of +0.07.", "In a classical Monte Carlo (UppASD) the cooled state orders at 0.18 K, against 2.3 K in mean field. Since that state isn't the collinear order that was calculated, neither of its temperatures is given as a value. In one direction its order has next to no stiffness, since its layers or chains are hardly coupled or since couplings cancel, and a lone layer or chain of such spins never quite orders. So the Monte Carlo's figure is only an estimate: the temperature at which the order spreads across the finite sample that was simulated, or across one of its layers. Whether and where the real crystal orders would depend on its anisotropy and on quantum fluctuations, which are left out."]}, "run_times": {"this_property": ["r²SCAN+U single point, 5 runs (36 atoms, spin-polarised): from 11 s (32 k-points) to 23 s (24 k-points) on 16 vCPUs, summing to 88 s.", "r²SCAN+U single point, 9 runs (spin-polarised): from 19 s (36 atoms, 32 k-points) to 43 s (36 atoms, 24 k-points) on 4 vCPUs, summing to 5.1 min.", "UppASD, classical Heisenberg Monte Carlo temperature scan with the model's ground state (4 spins and 32 couplings per cell, supercells of some thousands of spins): 40 s on 16 vCPUs (Intel Xeon).", "Together these used 54 vCPU-minutes."]}}